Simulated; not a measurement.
{"formula": "Ca2CuSn3", "space_group": "Pmm2", "property": "relaxed structure and formation energy", "method": {"name": "r²SCAN", "program": "dft", "known_error": "On alloys and other crystals with few anions or none in our tests, it missed measured formation enthalpies by 0.05 eV per atom and volumes by 1.5% on average. Its competing phases and elements may have used any of our builds. Put on one zero, their energies agreed within 0.13 meV per atom in nine of ten, but about one magnetic run in fifty ended in another state."}, "notes": ["A learned potential took the relaxation's first steps, and DFT finished it. No distortion of lower symmetry was looked for, except any that an order of spins or orbitals brings, so the crystal may be unstable against one.", "The values with spin–orbit coupling rest on a further run, with no atom moved. All the others leave it out.", "The hull is built from a list of measured and predicted phases of these elements, in the same method. Most of those were relaxed by a learned potential and then loosely by DFT, which in a few left the potential's cell as it was.", "In our tests the cohesive energies of 22 transition metals missed by 0.4 eV per atom on average, and a compound carries its elements' errors in proportion.", "The states at the Fermi level are averaged over about 0.1 eV.", "A label such as Ca1 counts that element's sites, in the structure's order.", "The formation energy is relative to fcc Ca, fcc Cu and grey Sn.", "Our list of phases has no other structure of this formula, so none was compared.", "r²SCAN puts grey tin, the reference for Sn, about 0.1 eV per atom too far below white tin, the metal (against the real difference in Mehl et al., arXiv:2010.07168). So a metal's formation energy can be about 0.1 eV too high for each Sn atom, as our fit to measured intermetallics also finds, with a wide scatter. That changes its energy above the hull only where elemental Sn is a competing phase."], "structure": {"cell": {"a": 4.518, "b": 4.553, "c": 7.895}, "sites": [["Ca", "1a", 0, 0, 0], ["Ca", "1b", 0, 0.5, 0.4799], ["Cu", "1c", 0.5, 0, 0.2998], ["Sn", "1c", 0.5, 0, 0.6153], ["Sn", "1d", 0.5, 0.5, 0.1769], ["Sn", "1d", 0.5, 0.5, 0.8232]], "relaxed_in": "r²SCAN", "before_relaxation": {"source": "a calculated one from the Alexandria database", "space_group": "Pmm2", "cell": {"a": 4.434, "b": 4.695, "c": 7.901}, "sites": [["Ca", "1a", 0, 0, 0], ["Ca", "1b", 0, 0.5, 0.4915], ["Cu", "1c", 0.5, 0, 0.3038], ["Sn", "1c", 0.5, 0, 0.6262], ["Sn", "1d", 0.5, 0.5, 0.1843], ["Sn", "1d", 0.5, 0.5, 0.8277]]}}, "values": {"formation_energy_eV_per_atom": -0.448, "energy_above_hull_meV_per_atom": 81, "cohesive_energy_eV_per_atom": 3.42, "band_gap_eV": 0.0, "states_at_fermi_level_per_eV_per_atom": 0.29, "unenhanced_sommerfeld_coefficient_mJ_per_K2_per_mol_of_atoms": 0.68, "density_g_per_cm3": 5.11, "volume_Å3_per_atom": 27.07, "magnetic_order": "none", "formation_energy_with_spin_orbit_eV_per_atom": -0.45, "band_gap_with_spin_orbit_eV": 0.0, "states_at_fermi_level_with_spin_orbit_per_eV_per_atom": 0.29, "dimensions_of_bonding": 3, "is_polar": true, "nearest_neighbours_Å": {"Cu–Sn": 2.47, "Sn–Sn": 2.79, "Ca–Cu": 3.27, "Ca–Sn": 3.29}, "neighbours": {"Ca1": "2 Cu at 3.27 Å and 10 Sn (8 at 3.50 and 2 at 3.79 Å)", "Ca2": "8 Sn (2 at 3.29, 4 at 3.38 and 2 at 3.53 Å) and 4 Cu at 3.51 Å", "Cu": "3 Sn (2 at 2.47 and 1 at 2.49 Å) and 6 Ca (2 at 3.27 and 4 at 3.51 Å)", "Sn1": "1 Cu at 2.49 Å, 2 Sn at 2.81 Å and 6 Ca (4 at 3.38 and 2 at 3.79 Å)", "Sn2": "2 Cu at 2.47 Å (134° apart), 1 Sn at 2.79 Å and 6 Ca (2 at 3.29 and 4 at 3.50 Å)", "Sn3": "3 Sn (1 at 2.79 and 2 at 2.81 Å) and 6 Ca (4 at 3.50 and 2 at 3.53 Å)"}, "lowest_mixture_of_other_formulas": [{"formula": "Ca6Cu2Sn7", "space_group": "C2/m", "share_of_atoms": 0.5, "formation_energy_eV_per_atom": -0.617, "structure_is_from": "the Materials Project"}, {"formula": "CaSn2", "space_group": "R-3m", "share_of_atoms": 0.25, "formation_energy_eV_per_atom": -0.548, "structure_is_by_analogy": true}, {"formula": "CaCu2Sn2", "space_group": "C2/m", "share_of_atoms": 0.25, "formation_energy_eV_per_atom": -0.338, "structure_is_from": "the Materials Project"}], "energy_above_that_mixture_meV_per_atom": 81}, "notes_on_the_results": {"notes": ["No moments survive from a start with parallel spins."]}, "run_times": {"relaxation_and_ground_state": ["The learned potential PET-MAD, first guess at the structure, which DFT may not use (6 atoms): 17 s on 4 vCPUs (AMD EPYC).", "r²SCAN single point, 4 runs (6 atoms): from 7 s (192 k-points, light settings) to 38 s (540 k-points) on 4 vCPUs (Intel Xeon), summing to 1.7 min.", "r²SCAN relaxation (6 atoms, 224 k-points, 5 steps): 39 s on 4 vCPUs (Intel Xeon).", "r²SCAN relaxation (6 atoms, 540 k-points, 4 steps): 21 s on 16 vCPUs (Intel Xeon).", "r²SCAN single point with band energies (6 atoms, 280 k-points, bands at 219 k-points): 13 s on 16 vCPUs (Intel Xeon).", "r²SCAN single point with density of states (6 atoms, 128 k-points, 1,024-point k-mesh for the density of states): 35 s on 4 vCPUs (Intel Xeon).", "r²SCAN+SOC single point with density of states (6 atoms, 128 k-points, 1,024-point k-mesh for the density of states): 36 s on 16 vCPUs (Intel Xeon).", "Together these used 31 vCPU-minutes."]}}